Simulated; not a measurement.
{"formula": "Ti4CN3", "space_group": "Pm-3m", "property": "thermal expansion", "method": {"name": "the quasi-harmonic approximation to first order (Grüneisen's relation), by finite displacements in r²SCAN", "program": "The DFT code for the forces and stresses, with our own scripts for the phonons and their sums", "known_error": "In our test of r²SCAN on 24 metals, mostly elements, the mean coefficient near 300 K was typically 10% from the measured one, and nine in ten were within 27%."}, "notes": ["The phonons are frozen waves at 2 special wavevectors, in supercells of up to 16 atoms, with the crystal pulled and pushed by up to 0.8%.", "The modes and the stiffness are kept as at 0 K, so above 300 K a real crystal's coefficient usually rises further than these do.", "The full quasi-harmonic approximation, which lets the crystal soften as it swells and here, as a simplification, takes each frequency as a straight line in the strain, is no surer than the first order.", "In our test, a finer set of wavevectors typically moved the Grüneisen parameter of a group of modes by under 0.1, but by up to 0.4, and its mean frequency by up to 6%.", "The listed modes are at the volume of 0 K, and their Grüneisen parameters are for pressure from all sides. A single mode's is less sure than a group's, above all at a low frequency.", "Left out are defects, melting and other changes of phase, and any anharmonicity beyond the modes' shift with strain.", "A mean coefficient is over the directions, and at one temperature unless a range is named. The bulk moduli are Reuss's bound. Those at 0 and 300 K are the static lattice's at those temperatures' volumes, so they have only the softening that comes from swelling. The modes are grouped by frequency, and their Grüneisen parameters are weighted by heat capacity. Those, the thermal pressures and any compliances are at the volume of 0 K with zero-point motion, and the mean coefficient is the thermal pressure over three times the modulus there."], "structure": {"cell": {"a": 4.254}, "sites": [["Ti", "1a", 0, 0, 0], ["Ti", "3c", 0, 0.5, 0.5], ["C", "1b", 0.5, 0.5, 0.5], ["N", "3d", 0.5, 0, 0]], "relaxed_in": "r²SCAN", "starting_structure": "an ordered model of a disordered alloy, made by putting other elements into a structure from the Materials Project or the Crystallography Open Database and relaxing it with the learned potential PET-OMat"}, "values": {"mean_linear_expansion_at_300_K_1e-6_per_K": 7.1, "mean_linear_expansion_by_temperature_1e-6_per_K": {"100 K": 2.3, "200 K": 5.4, "300 K": 7.1, "400 K": 8.0, "500 K": 8.5, "700 K": 9.0, "1000 K": 9.3, "1300 K": 9.5}, "mean_linear_expansion_from_300_to_1000_K_1e-6_per_K": 8.7, "fully_quasi_harmonic_expansion_at_300_K_1e-6_per_K": 7.4, "electrons_part_of_expansion_1e-6_per_K": 0.1, "mean_gruneisen_parameter_at_300_K": 1.89, "mean_frequency_by_third_of_the_modes_cm-1": {"lowest": 223, "middle": 409, "highest": 576}, "gruneisen_parameter_by_third_of_the_modes": {"lowest": 2.1, "middle": 1.9, "highest": 1.6}, "part_of_mean_expansion_by_third_of_the_modes_1e-6_per_K": {"lowest": 3.2, "middle": 2.3, "highest": 1.5}, "thermal_pressure_at_300_K_MPa_per_K": 6.0, "zero_point_swelling_percent_of_volume": 0.77, "volume_at_300_K_Å3_per_atom": 9.73, "density_at_300_K_g_per_cm3": 5.24, "static_bulk_modulus_GPa": 288, "bulk_modulus_at_0_K_GPa": 281, "bulk_modulus_at_300_K_GPa": 277, "heat_capacity_at_constant_pressure_at_300_K_J_per_K_mol_atoms": 18.7, "specific_heat_at_300_K_J_per_g_K": 0.609, "electrons_part_of_heat_capacity_J_per_K_mol_atoms": 0.3, "calculated_wavevectors": [{"at": "X", "percent_of_zone": 50.0, "modes_as_cm-1_and_gruneisen_parameter": [[198, 3.19], [200, 3.21], [206, 0.65], [206, 0.65], [211, 0.64], [211, 0.64], [252, 2.5], [275, 2.18], [295, 1.8], [295, 1.8], [313, 1.69], [313, 1.69], [502, 2.15], [502, 2.15], [513, 2.0], [513, 2.0], [527, 1.72], [527, 1.72], [537, 1.69], [544, 1.61], [551, 1.63], [601, 1.52], [601, 1.52], [646, 1.28]]}, {"at": "M", "percent_of_zone": 50.0, "modes_as_cm-1_and_gruneisen_parameter": [[159, 4.6], [174, 3.98], [174, 3.98], [228, 2.82], [262, 1.03], [271, 1.15], [271, 1.15], [277, 1.0], [282, 1.99], [282, 1.99], [333, 1.73], [358, 1.59], [499, 2.08], [508, 2.01], [508, 2.01], [523, 1.79], [539, 1.7], [543, 1.67], [543, 1.67], [564, 1.59], [572, 1.54], [594, 1.65], [660, 1.27], [660, 1.27]]}]}, "ground_state": {"method": "r²SCAN", "program": "dft", "energy_above_hull_meV_per_atom": 5, "magnetic_order": "none"}, "notes_on_the_results": {"notes": ["The wavevectors were chosen by the learned potentials PET-OMAD and PET-MAD, which give 6.7 and 6.9 × 10⁻⁶/K for the mean coefficient, on structures that the potentials relaxed and DFT didn't. In our tests such a set typically missed a denser one's mean coefficient by 1%, and one time in ten by 4%.", "No mode at these wavevectors has a negative Grüneisen parameter.", "In DFT the crystal has no imaginary mode at the wavevectors that were calculated for these numbers, near the volume that zero-point motion gives it. The electrons are smeared by 0.25 eV, which can hide an instability that comes from states near the Fermi level. The crystal is stable throughout the zone in the learned potentials PET-OMAD, PET-MAD and PET-OMat, on structures that the potentials relaxed and DFT didn't.", "A separate calculation of its harmonic spectrum, by frozen waves, found no imaginary mode at its own wavevectors."]}, "run_times": {"this_property": ["The learned potential PET-OMAD, relaxation, and quasi-harmonic phonons in supercells (8-atom unit cell): 64 s on 4 vCPUs (AMD EPYC).", "The learned potential PET-MAD, relaxation, and quasi-harmonic phonons in supercells (8-atom unit cell): 75 s on 4 vCPUs (AMD EPYC).", "The learned potential PET-OMat, relaxation, and quasi-harmonic phonons in supercells (8-atom unit cell): 60 s on 4 vCPUs (AMD EPYC).", "r²SCAN single point, 6 runs (8 atoms, 1,024 k-points): 5 to 7 s each on 4 vCPUs (AMD EPYC), summing to 36 s.", "r²SCAN single point, 10 runs (16 atoms, 160 k-points): 7 to 12 s each on 16 vCPUs (AMD EPYC), summing to 96 s.", "Together these used 41 vCPU-minutes."]}}